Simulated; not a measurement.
{"material": "amorphous Sb₄₀Se₃₆S₂₄", "family": "infrared chalcogenide glasses", "design": {"base": "Se", "second": "S", "second_percent": 24, "third": "Sb", "third_percent": 40, "fourth": null, "fourth_percent": 0}, "nominal_atomic_percent": {"S": 24.0, "Sb": 40.0, "Se": 36.0}, "method": "One cell of this glass, which learned potentials quenched from the melt and DFT then relaxed. One cell's values scatter about the glass's. The melts were cooled under a load, which was chosen to bring six trial glasses near their measured densities. So fast a quench leaves more disorder than a real glass has, and the composition may really crystallise or unmix. VASP then calculated the cells in r²SCAN+rVV10 at one k-point, without spin. A cell counts as relaxed if no force is over 0.15 eV/Å. A learned potential proposes how the ions follow a strain or a field, and directions in which it slides are pinned. That can leave one cell's modulus a fifth too high. The moduli are Voigt's averages, an upper bound. Neighbours are counted within 0.4 Å of the sum of their covalent radii but not across four-membered rings, and their means are over the atoms. The mean bond length averages each kind of bond's median. The formation energy is from the elements' crystals and molecules, whose runs had their own cutoff and k-meshes, with no correction. The electrons' responses are plain r²SCAN's. The spectrum is of independent electrons on a finer mesh, with the empty bands raised by HSE06's shift. Tauc's line is fitted where α is 100,000 to 400,000 per cm. The index is at 1550 nm, from that spectrum alone. The index leaves out the defects' absorption, below the Tauc gap or under 0.25 eV in r²SCAN. A nearly gapless cell's index can be a fifth from the others'.", "check_against_measurements": {"summary": "Against measurements on chalcogenide films and glasses, this method's mean error, and its root-mean-square error in a change, were: density 3% low and 4% (32 cases, and 1 with no value); Young's modulus 14% low and 20% (32 cases); index 7% high and 11% (18 cases); dielectric constant κ 4% high and 24% (8 cases, and 2 with no value); Tauc gap 22% low and 29% (27 cases). Over amorphous materials of all sorts, they were 1% high and 2% for 50 bond lengths, and 1% high and 13% for 53 coordination numbers. Between like materials the Tauc gap did no better than predicting no change. There were too few cases to judge dielectric constant κ. No formation energy or thermal conductivity was compared.", "properties": {"density": {"bar": "met", "least_change_taken_as_resolved": "10%"}, "Young's modulus": {"bar": "missed, with an error in a change of 20%, against a bar of 13% and 44% for predicting no change", "least_change_taken_as_resolved": "22%"}, "refractive index": {"bar": "missed, with an error in a change of 11%, against a bar of 3.5% and 22% for predicting no change", "least_change_taken_as_resolved": "13%"}, "mean bond length": {"bar": "missed, with an error in a change of 2.7% among films, against a bar of 2% and 22% for predicting no change", "least_change_taken_as_resolved": "4%"}, "mean coordination number": {"bar": "missed, with an error in a change of 13% (15% among films), against a bar of 10% and 69% for predicting no change", "least_change_taken_as_resolved": "17%"}}, "failed": {"Tauc gap, between like materials": "an error in a change of 29%, against a bar of 9% and 24% for predicting no change"}}, "atoms_in_the_cell": {"S": 24, "Sb": 40, "Se": 36}, "density_g_per_cm3": 4.748, "youngs_modulus_gpa": 17.616, "mean_coordination": 2.46, "mean_bond_length_angstrom": 2.583, "formation_energy_ev_per_atom": -0.207, "static_dielectric_constant": 34.676, "refractive_index": 3.079, "tauc_gap_ev": 1.561, "bulk_modulus_gpa": 15.354, "shear_modulus_gpa": 6.73, "electronic_dielectric_constant": 9.149, "hse06_gap_between_levels_at_gamma_ev": 1.835, "failures": [], "structure_from_the_learned_potential": {"cubic_cell_side_angstrom": 14.168, "positions_angstrom": {"S": [[3.087, 3.975, 8.605], [12.131, 13.707, 12.897], [0.052, 8.622, 13.254], [2.051, 13.909, 4.929], [1.319, 1.105, 0.227], [0.506, 8.055, 4.774], [0.565, 6.302, 7.609], [6.926, 6.917, 6.107], [2.923, 10.43, 5.057], [11.335, 8.528, 3.88], [8.245, 11.578, 0.201], [12.977, 0.461, 4.042], [4.889, 12.786, 3.194], [8.283, 6.447, 2.487], [5.574, 4.941, 10.996], [4.741, 6.359, 3.139], [3.724, 12.935, 12.662], [9.884, 11.788, 3.186], [0.798, 11.891, 0.211], [11.586, 1.438, 6.923], [11.176, 8.989, 11.288], [12.973, 5.837, 11.404], [12.847, 3.522, 0.104], [8.469, 7.915, 13.416]], "Sb": [[10.572, 1.53, 12.899], [9.085, 13.939, 8.707], [2.089, 10.077, 13.318], [6.111, 4.369, 13.385], [7.824, 9.716, 11.864], [4.55, 2.8, 10.388], [2.519, 11.716, 3.003], [14.115, 0.869, 6.281], [1.232, 4.994, 10.102], [10.833, 1.639, 4.502], [9.327, 9.787, 1.573], [14.013, 13.326, 9.662], [1.845, 8.348, 8.237], [5.023, 5.444, 7.738], [6.214, 0.939, 1.384], [9.463, 3.942, 1.292], [14.064, 3.248, 2.954], [10.369, 12.244, 11.952], [13.439, 8.847, 2.641], [13.746, 5.862, 13.79], [11.975, 12.453, 1.865], [6.485, 5.107, 4.305], [9.321, 6.385, 5.891], [9.933, 9.158, 8.593], [2.115, 5.803, 4.681], [4.529, 0.777, 4.52], [11.984, 3.64, 8.009], [0.175, 2.408, 12.683], [7.098, 12.469, 4.933], [2.686, 12.26, 6.697], [4.406, 13.166, 10.277], [8.077, 4.11, 8.845], [6.193, 10.379, 8.147], [11.088, 10.68, 5.314], [1.335, 13.514, 12.674], [13.626, 8.435, 10.859], [5.82, 11.116, 0.643], [12.823, 7.159, 6.156], [6.258, 7.287, 1.432], [10.36, 6.753, 12.208]], "Se": [[2.906, 9.399, 1.593], [0.673, 11.027, 10.554], [6.999, 3.364, 1.963], [3.997, 10.668, 9.537], [8.916, 9.405, 6.051], [2.511, 7.368, 10.541], [5.498, 1.923, 13.051], [2.124, 4.14, 12.47], [7.295, 0.749, 4.091], [9.869, 1.24, 1.212], [0.651, 3.76, 5.437], [2.362, 0.232, 9.26], [11.138, 12.424, 9.414], [11.655, 4.048, 3.793], [13.937, 2.486, 9.179], [3.999, 7.725, 6.92], [11.7, 10.349, 0.409], [5.398, 13.036, 6.891], [12.573, 9.356, 7.525], [1.265, 5.388, 2.233], [6.461, 2.055, 8.672], [7.531, 12.044, 9.694], [10.269, 3.043, 9.864], [8.838, 3.755, 6.351], [5.431, 9.501, 12.805], [8.68, 4.115, 12.897], [7.258, 8.306, 9.684], [9.419, 13.091, 6.246], [13.795, 12.56, 7.134], [10.221, 6.58, 8.369], [6.491, 9.603, 2.674], [8.646, 0.062, 11.892], [11.4, 6.74, 0.431], [4.416, 4.002, 5.645], [3.979, 1.967, 2.283], [13.672, 11.28, 3.585]]}}, "structure_relaxed_by_dft": {"cubic_cell_side_angstrom": 14.369, "positions_angstrom": {"S": [[3.192, 4.02, 8.773], [12.254, 13.833, 13.112], [0.086, 8.791, 13.44], [2.02, 14.03, 4.999], [1.278, 1.109, 0.169], [0.46, 8.206, 4.909], [0.464, 6.463, 7.846], [6.992, 7.039, 6.177], [3.035, 10.572, 4.975], [11.424, 8.661, 3.987], [8.427, 11.707, 0.177], [13.074, 0.428, 4.106], [4.928, 13.023, 3.194], [8.326, 6.593, 2.519], [5.726, 4.92, 11.14], [4.833, 6.563, 3.21], [3.631, 13.108, 12.779], [10.018, 11.909, 3.238], [0.752, 12.074, 0.141], [11.71, 1.519, 6.943], [11.384, 9.095, 11.482], [13.262, 5.92, 11.659], [13.143, 3.646, 0.229], [8.578, 7.936, 13.522]], "Sb": [[10.775, 1.503, 13.018], [9.177, 14.024, 8.852], [2.097, 10.313, 13.429], [6.289, 4.359, 13.529], [7.959, 9.808, 12.017], [4.706, 2.809, 10.444], [2.608, 11.942, 2.988], [14.21, 0.85, 6.406], [1.337, 5.048, 10.333], [11.042, 1.751, 4.487], [9.482, 9.95, 1.608], [14.126, 13.482, 9.765], [1.873, 8.431, 8.41], [5.066, 5.55, 7.786], [6.333, 1.023, 1.391], [9.634, 3.947, 1.253], [0.016, 3.238, 3.064], [10.513, 12.366, 12.158], [13.554, 8.953, 2.797], [13.959, 6.009, 14.043], [12.16, 12.567, 1.95], [6.619, 5.315, 4.314], [9.42, 6.561, 6.04], [10.088, 9.317, 8.757], [2.201, 5.772, 4.825], [4.54, 0.788, 4.513], [12.175, 3.645, 8.155], [0.175, 2.546, 12.911], [7.119, 12.697, 5.042], [2.706, 12.355, 6.672], [4.33, 13.321, 10.397], [8.223, 4.147, 8.917], [6.238, 10.53, 8.3], [11.218, 10.825, 5.407], [1.238, 13.729, 12.803], [13.807, 8.589, 11.059], [5.965, 11.326, 0.619], [13.018, 7.317, 6.32], [6.341, 7.492, 1.465], [10.564, 6.84, 12.427]], "Se": [[3.129, 9.719, 1.452], [0.597, 11.178, 10.711], [7.183, 3.411, 2.0], [4.035, 10.801, 9.687], [9.042, 9.585, 6.258], [2.604, 7.355, 10.676], [5.731, 1.901, 13.211], [2.206, 4.204, 12.692], [7.3, 0.782, 4.233], [10.049, 1.295, 1.138], [0.764, 3.724, 5.574], [2.295, 0.137, 9.31], [11.244, 12.518, 9.586], [11.961, 4.109, 3.786], [14.087, 2.34, 9.222], [3.99, 7.824, 7.033], [11.874, 10.463, 0.477], [5.358, 13.192, 6.972], [12.675, 9.521, 7.683], [1.402, 5.344, 2.357], [6.632, 2.068, 8.759], [7.512, 12.219, 9.841], [10.381, 3.062, 9.964], [9.038, 3.909, 6.436], [5.566, 9.702, 12.985], [8.9, 4.136, 13.061], [7.305, 8.476, 9.805], [9.464, 13.221, 6.374], [13.874, 12.752, 7.246], [10.292, 6.706, 8.514], [6.584, 9.822, 2.682], [8.815, 0.019, 12.066], [11.585, 6.867, 0.451], [4.461, 4.151, 5.649], [4.091, 2.041, 2.262], [13.843, 11.409, 3.652]]}}, "run_times": ["melt and quench on a learned NEP in LAMMPS, and an anneal on PET-MAD-S 1.6, 6 runs (100 atoms): 1,071 to 1,383 s each on 4 vCPUs (AMD EPYC).", "r²SCAN+rVV10 relaxation in VASP, 6 runs (100 atoms): 610 to 1,688 s each on 16 vCPUs (AMD EPYC, Intel Xeon).", "r²SCAN response to a field in VASP, 4 runs (100 atoms): 2,133 to 2,936 s each on 16 vCPUs (AMD EPYC).", "r²SCAN+rVV10 force constants in VASP, 4 runs (100 atoms): 634 to 862 s each on 16 vCPUs (AMD EPYC).", "r²SCAN+rVV10 elastic constants in VASP, 6 runs (100 atoms): 749 to 1,389 s each on 16 vCPUs (AMD EPYC, Intel Xeon).", "HSE06 levels in VASP, 4 runs (100 atoms): 150 to 272 s each on 16 vCPUs (AMD EPYC, Intel Xeon).", "r²SCAN optical spectrum in VASP, 4 runs (100 atoms): 561 to 920 s each on 16 vCPUs (AMD EPYC)."]}